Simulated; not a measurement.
{"formula": "TlAlGeS3", "space_group": "P2_1/m", "property": "point defect", "of": {"defect": "Mg on Al's site"}, "method": {"name": "r²SCAN supercell at one k-point, searched from several starting structures in PBEsol, corrected for its size, and set against HSE06's band edges", "program": "VASP 6.6.1, with our DFT code for the band edges and the permittivity, and pydefect 0.10.1 for the correction", "known_error": "Twenty-four acceptors' levels were 0.26 eV from measured ones on average, and mostly too deep; formation energies were 0.5 eV off for Schottky and Frenkel pairs, nearly all in halides, and a like calculation of neutral oxygen vacancies was 0.8 eV off."}, "notes": ["Charges from +1 to −1 were calculated, in a supercell of 48 atoms whose images lie 10.5 Å apart. There, at one mean-value k-point, away from Γ, VASP relaxed eight defect structures with PBEsol, and then, with r²SCAN, the best at each charge that the defect held. A relaxation stops, often at its first step in the second functional, once it is predicted to gain under 4 meV more in the first or 8 meV in the second, and that gain is counted. One that runs out of steps may have up to 50 meV left. The size correction (after Kumagai and Oba) uses a static permittivity of 14 to 29 by axis.", "Only the nearest neighbours are listed, so longer bonds may be left out.", "The remaining notes are on the crystal's structure and ground state.", "With spin–orbit coupling a gap in r²SCAN is usually too narrow, so it needn't be nearer the real one than the gap without."], "caution": "Some of these results are doubtful; see the notes after them.", "values": {"host_band_gap_eV": 1.11, "stable_charges": [0, -1], "transition_levels": [{"charges": "0/-1", "above_valence_band_eV": 0.01, "below_conduction_band_eV": 1.1, "kind": "shallow acceptor"}], "formation_energy_with_fermi_level_at_valence_band_top_eV": {"0": 0.41, "-1": 0.42}, "formation_energy_with_fermi_level_in_mid_gap_eV": -0.13, "growth_for_these_energies": {"favours_the_defect": "most", "chemical_potentials_from_elements_at_0_K_eV": {"Mg": -2.87, "Al": -2.3}, "in_equilibrium_with": ["the phases into which the crystal would decompose, in its place", "elemental Ge", "solid Tl₃Al₇S₁₂ from the Materials Project", "solid TlAlS₂ from the Materials Project", "solid Tl₂Ge₂S₅ from the Materials Project", "solid Mg₂GeS₄ from the Materials Project"]}}, "structure": {"cell": {"a": 8.073, "b": 3.593, "c": 10.081, "beta": 110.19}, "sites": [["Tl", "2e", 0.2228, 0.25, 0.2556], ["Al", "2e", 0.6257, 0.25, 0.1481], ["Ge", "2e", 0.1456, 0.25, 0.5592], ["S", "2e", 0.152, 0.25, 0.7917], ["S", "2e", 0.5937, 0.25, 0.9055], ["S", "2e", 0.6422, 0.25, 0.3962]], "relaxed_in": "r²SCAN", "starting_structure": "a calculated one from the Open Quantum Materials Database"}, "ground_state": {"method": "r²SCAN", "program": "our DFT code", "energy_above_hull_meV_per_atom": 59, "magnetic_order": "none"}, "notes_on_the_results": {"notes": ["Aligned by the mean electrostatic potential, HSE06's valence-band top lies 0.13 eV below r²SCAN's, and its conduction-band bottom 0.08 eV above r²SCAN's, whose gap is 0.90 eV with the supercell's settings. These values leave out spin–orbit coupling, which narrows the ground state's gap by 0.20 eV. Unless it is said below, a deep level stays put while those edges move, so its depth changes by that edge's shift.", "The level (0/−1) is shallow: no deeper state of its hole was found by a search that began in PBEsol, and a hydrogen-like model with a calculated band mass of 0.47 free-electron masses binds it by roughly 0.014 eV.", "At a charge of −1, it has 6 S at 2.49 to 2.65 Å, where Al had 6 S at 2.37 to 2.46 Å.", "These energies put the crystal 59 meV per atom above its competing phases of other formulas, so it is taken as level with them, which narrows the chemical potentials' range or fixes them.", "With the Fermi level less than 0.69 eV below the conduction-band bottom its energy is below zero, so it would form until it had pushed the Fermi level back. No growth is in equilibrium with so unstable a crystal. Its own atoms' chemical potentials are on average 0.06 eV higher than those that are used, and one element's may be many times that, which would shift the formation energies, but not the levels.", "The remaining notes are on the crystal's structure and ground state.", "Without spin–orbit coupling, a narrow gap in r²SCAN of a compound of Sb, Te, Hg or Tl can be too wide as well as too narrow."]}, "run_times": {"this_property": ["Our DFT code, r²SCAN single point, 2 runs (12 atoms): 10 s (40 k-points) and 19 s (144 k-points) on 4 vCPUs (Intel Xeon).", "Our DFT code, HSE06 single point with band energies (12 atoms, 70 k-points, bands at 5 k-points): 5.9 min on 16 vCPUs (Intel Xeon).", "Our DFT code, r²SCAN single point with band energies (12 atoms, 70 k-points, bands at 4 k-points): 11 s on 4 vCPUs (Intel Xeon).", "Our DFT code, r²SCAN DFPT Γ-point phonons, permittivity and Born charges with their ground state (12 atoms, 72 k-points, further k-points of its own for the field's response): 58 s on 16 vCPUs (AMD EPYC).", "Our DFT code, r²SCAN DFPT Γ-point phonons with their ground state (12 atoms, 336 k-points): 74 s on 16 vCPUs (Intel Xeon).", "pydefect, finite-size charge corrections, 7 runs: 2 s each on 4 vCPUs (AMD EPYC), summing to 14 s.", "Its runs, timed or not, include those on the perfect crystal, and any on an element, but not those behind its hull of competing phases."]}}